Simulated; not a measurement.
{"formula": "Ca2PdSi", "space_group": "P2_1/m", "property": "orbital make-up of the electronic states", "method": {"name": "r²SCAN, with Löwdin's projections of the states", "program": "our DFT code", "known_error": "In our tests on 61 crystals, our DFT code and VASP agreed within 0.05 eV on a centre and 1 point on a share nine times in ten, but another choice of orbitals often changes a share by 10 to 60% of itself, and typically moves a centre by 0.1 eV, or by 0.3 for an early metal's d and 0.7 for a metal's p."}, "notes": ["Our DFT code projects the states on free atoms' orbitals, made orthogonal by Löwdin's method, and our own script averages over energy, so counts and shares are approximate.", "A shell's centre is the mean energy of the middle 80% of its filled states, over all its element's atoms, and its marks are the means around their 10% and 90% points. Its count includes its share of the bonds, so a formally empty shell has one too.", "Energies are from the Fermi level, and states are counted down to −12 eV, or −17 for Si 3p. A shell may have gaps between its marks, so its centre is a mean and needn't be a level. Weight in a distant band can pull a mark far out, and the centre too.", "Densities of states are of both spins, and are converged to about 5%, except beside narrow peaks and in dips. Those at the Fermi level are averaged over about 0.1 eV, so beside a steep edge they take in its tail.", "The rest of the states lies in shells that aren't named, such as most elements' outer s, or in no orbital, as between the atoms. Most metals' empty p shells aren't projected on, so their neighbours' counts and shares take in part of that weight.", "The empty d shell of Ca is projected on for the shares, and not for the counts.", "The d shell of Ca is wide enough to take in part of the neighbours' states, so its weight at the Fermi level can be too high."], "values": {"filled_shells": {"Pd 4d": {"electrons_per_atom": 9.6, "centre_eV": -3.34, "lower_mark_eV": -4.1, "upper_mark_eV": -2.2}, "Si 3p": {"electrons_per_atom": 3.9, "centre_eV": -2.03, "lower_mark_eV": -4.2, "upper_mark_eV": -0.4}}, "states_at_the_fermi_level_per_eV_per_atom": 0.28, "mean_states_per_eV_per_atom_in_ranges_from_the_fermi_level": {"−1.5 to 0 eV": 0.53, "−0.3 to 0 eV": 0.29, "0 to 0.3 eV": 0.25, "0 to 1.5 eV": 0.54}, "shares_at_the_fermi_level_percent": {"Si 3p": 38, "Ca 3d": 30, "Pd 4d": 13, "the rest": 19}, "states_at_the_fermi_level_per_eV_per_atom_of_its_element": {"Ca 3d": 0.17, "Pd 4d": 0.14, "Si 3p": 0.42}}, "structure": {"cell": {"a": 5.417, "b": 4.467, "c": 8.322, "beta": 101.33}, "sites": [["Ca", "2e", 0.2177, 0.25, 0.4205], ["Ca", "2e", 0.7174, 0.25, 0.9336], ["Pd", "2e", 0.6803, 0.25, 0.2743], ["Si", "2e", 0.1791, 0.25, 0.7713]], "relaxed_in": "r²SCAN", "starting_structure": "a calculated one from the Alexandria database"}, "ground_state": {"method": "r²SCAN", "program": "our DFT code", "energy_above_hull_meV_per_atom": 51, "magnetic_order": "none"}, "notes_on_the_results": {"notes": ["Within 1.5 eV of the Fermi level the density of states, per eV and atom and averaged over about 0.1 eV, is highest (0.81) at +1.00 eV. It stays above half of that from +0.38 to +1.48 eV. Within 1.5 eV of the Fermi level it is lowest (0.24) at +0.15 eV."]}, "run_times": {"this_property": ["Our DFT code, r²SCAN single point with density of states, 2 runs (8 atoms, 280 k-points, 1,560-point k-mesh for the density of states): 24 to 26 s each on 16 vCPUs (AMD EPYC).", "Of these, the runs added for the analysis of the shells (methods run: r²SCAN) used 6.4 vCPU-minutes.", "Of these, the runs added for the analysis of the Fermi level (methods run: r²SCAN) used 6.9 vCPU-minutes.", "A calculation may also rest on runs that weren't added for it."]}}